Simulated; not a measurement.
{"formula": "Cu2MnHfS4", "space_group": "I-42m", "property": "magnetic ordering temperature, exchange couplings and magnons", "method": {"name": "r²SCAN fit to collinear orders' energies, with a classical Monte Carlo", "program": "The DFT code and UppASD 6.0.2", "known_error": "On insulators in our tests, it came within a quarter of the measured ordering temperature for 8 of 17, and was mostly too high."}, "notes": ["These values belong to the calculated collinear order, which may well not be the real one, and another order would have others.", "The couplings are from the energies of collinear orders, with the relaxed crystal held. 12 runs were made, in cells of up to 32 atoms. The k-meshes have 16 to 36 points.", "The Curie–Weiss temperature is much rougher than an ordering temperature, and can have the wrong sign where couplings compete.", "A coupling's neighbours are the number of such pairs that an atom of its first site has, on average.", "With the same couplings, quantum spins S would have mean-field and Curie–Weiss temperatures (S + 1)/S times as large as these classical ones.", "For Cr, Mn, Fe and Ni, r²SCAN's couplings are about 1.2 to 2.2 times too strong (judging by Alaei et al., arXiv:2504.15764). Classical spins order too low, which partly hides that in the temperature.", "The values leave out spin–orbit coupling.", "The remaining notes are on the crystal's structure and ground state.", "r²SCAN can choose the wrong magnetic order, or give one to a crystal that really has none."], "caution": "Some of these results are doubtful; see the notes after them.", "structure": {"cell": {"a": 5.499, "c": 10.683}, "sites": [["Cu", "4d", 0, 0.5, 0.25], ["Mn", "2a", 0, 0, 0], ["Hf", "2b", 0, 0, 0.5], ["S", "8i", 0.2499, 0.2499, 0.1326]], "relaxed_in": "r²SCAN", "starting_structure": "a calculated one from the Alexandria database"}, "values": {"neel_temperature_K": 1.8, "mean_field_temperature_K": 15, "curie_weiss_temperature_K": -46, "model_keeps_the_order": null, "magnon_bandwidth_meV": null, "mean_spins_with_what_they_induce_μB": {"Mn": 5.0}, "chief_couplings": [{"pair": "Mn–Mn", "distance_Å": 5.5, "neighbours": 4, "spins": "opposed", "J_meV": -1.61}, {"pair": "Mn–Mn", "distance_Å": 6.61, "neighbours": 8, "spins": "half opposed", "J_meV": -0.37}, {"pair": "Mn–Mn", "distance_Å": 7.78, "neighbours": 4, "spins": "parallel", "J_meV": -0.65}]}, "ground_state": {"method": "r²SCAN", "program": "dft", "energy_above_hull_meV_per_atom": 62, "magnetic_order": "antiferromagnetic"}, "notes_on_the_results": {"notes": ["They are fitted to E = −Σ J e·e over pairs of unit vectors, so a positive J favours parallel spins. There are 3 couplings, out to 7.8 Å, which take in those of longer bonds. The fit misses the energies by 0.16 meV per spin, where those energies span 8.0 meV per spin. So large a misfit could hide weak couplings that matter, so the results are rough.", "All of one atom's couplings add up to: Mn +3.81 meV. In such a sum each counts as positive where it favours this order. In the model, parallel spins lie 7.9 meV per spin above this order, with the structure held.", "Cooled in UppASD, the model ends in a spiral or canted state, under 0.01 meV per spin below this order. That gain is 0.2% of the cooled state's energy. In that state the Mn–Mn pairs at 6.61 Å that are parallel in this order have a mean cosine of −1.00, and the Mn–Mn pairs at 6.61 Å that are opposed in this order have a mean cosine of +0.95. The gain is under twice what the fit misses its own energies by, so it doesn't show which state is really lower.", "In a classical Monte Carlo (UppASD) the cooled state orders at 1.8 K, against 15 K in mean field. That state isn't the collinear order that was calculated, but is nearly level with it and has no net moment either, so its temperatures are taken for the crystal's. The order's stiffness depends on distant couplings, which stand in for all longer ones, so the Monte Carlo's figure is rough. Couplings that oppose this order cancel 52% of those that favour it. The Monte Carlo's figure is sensitive to errors in that share.", "The remaining notes are on the crystal's structure and ground state.", "Without a U, the gap in r²SCAN of a compound with moments on an open d shell can be several times too narrow."]}, "run_times": {"this_property": ["r²SCAN single point, 6 runs (16 atoms, spin-polarised): from 16 s (36 k-points) to 31 s (30 k-points) on 4 vCPUs (AMD EPYC), summing to 2.2 min.", "r²SCAN single point, 6 runs (32 atoms, spin-polarised): from 17 s (3×3×3 k-mesh) to 30 s (16 k-points) on 16 vCPUs (AMD EPYC), summing to 2.2 min.", "UppASD, classical Heisenberg Monte Carlo temperature scan with the model's ground state and spin waves (2 spins and 16 couplings per cell, supercells of some thousands of spins): 29 s on 16 vCPUs (AMD EPYC).", "Together these used 53 vCPU-minutes."]}}